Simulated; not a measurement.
{"formula": "Mn5W(PO4)6", "space_group": "P1", "property": "magnetic ground state among collinear orders", "method": {"name": "r²SCAN+U (U = 1.7 eV on Mn and 3 eV on W)", "program": "dft", "known_error": "On oxides and halides with a U in our tests, it told rightly whether a magnet has a net moment or is an antiferromagnet in 158 of 184, missed measured ordered moments by 0.3 μB on average, and gave an order to 10 of 11 that really have none. Its competing phases and elements may have used any of our builds. Put on one zero, their energies agreed within 0.13 meV per atom in nine of ten, but about one magnetic run in fifty ended in another state."}, "notes": ["The moments are spins alone, and a site's is that within a sphere whose radius is about 0.4 of its atom's shortest bond.", "A label such as Mn5 counts that element's sites, in the structure's order.", "The values with spin–orbit coupling rest on a further run, with no atom moved and the spins started along c. All the others leave it out.", "In our tests on oxides of divalent Mn or Ni, the gap in r²SCAN with a U was mostly too narrow, by up to 1.8 eV.", "With a U, an order of the d orbitals can distort a crystal far more than it really does."], "caution": "Some of these results are doubtful; see the notes after them.", "values": {"magnetic_order": "ferrimagnetic", "kind_of_order_is_decided_in_this_method": false, "net_moment_μB_per_formula_unit": 3.0, "magnetisation_T": 0.077, "site_moments_μB": {"Mn5": -4.22, "Mn1": 3.3, "Mn3": -4.17, "Mn4": 4.28, "Mn2": 3.35, "O4": 0.04, "O9": 0.03, "O17": 0.04, "O18": -0.03}, "with_spin_orbit": {"sizes_of_spin_moments_μB": {"Mn": {"from": 3.3, "to": 4.28}}, "net_spin_moment_μB_per_formula_unit": 3.0}, "without_it_on_the_same_k_points": {"sizes_of_spin_moments_μB": {"Mn": {"from": 3.3, "to": 4.28}}, "net_spin_moment_μB_per_formula_unit": 3.0}, "list_of_orders_from_another_structure_or_filling": [{"order": "spins opposed in all of the Mn–Mn pairs at 2.98 Å, none at 3.05 Å and none at 3.07 Å", "energy_meV_per_magnetic_atom": -0.9}, {"order": "parallel spins", "energy_meV_per_magnetic_atom": 0}, {"order": "spins opposed in all of the Mn–Mn pairs at 2.98 Å, all at 3.05 Å and all at 3.07 Å", "energy_meV_per_magnetic_atom": 3.6}, {"order": "spins opposed in none of the Mn–Mn pairs at 2.98 Å, all at 3.05 Å and all at 3.07 Å", "energy_meV_per_magnetic_atom": 4.3}, {"order": "the ground state's order (spins opposed in all of the Mn–Mn pairs at 2.98 Å, all at 3.05 Å and none at 3.07 Å)", "energy_meV_per_magnetic_atom": 4.7}]}, "structure": {"cell": {"a": 8.543, "b": 8.557, "c": 8.663, "alpha": 91.52, "beta": 118.24, "gamma": 119.57}, "sites": [["Mn", "1a", 0, 0, 0], ["Mn", "1a", 0.005, 0.5147, 0.5007], ["Mn", "1a", 0.4213, 0.7986, 0.2083], ["Mn", "1a", 0.7117, 0.6563, 0.3531], ["Mn", "1a", 0.7505, 0.1722, 0.8887], ["W", "1a", 0.4192, 0.2967, 0.7107], ["P", "1a", 0.205, 0.8932, 0.3985], ["P", "1a", 0.2148, 0.4027, 0.3154], ["P", "1a", 0.497, 0.1967, 0.1037], ["P", "1a", 0.5157, 0.7097, 0.9047], ["P", "1a", 0.9128, 0.1213, 0.605], ["P", "1a", 0.92, 0.6056, 0.808], ["O", "1a", 0.0284, 0.7274, 0.4149], ["O", "1a", 0.0479, 0.2379, 0.1273], ["O", "1a", 0.0916, 0.4622, 0.3503], ["O", "1a", 0.0933, 0.9537, 0.247], ["O", "1a", 0.1051, 0.6119, 0.9647], ["O", "1a", 0.1607, 0.1939, 0.6923], ["O", "1a", 0.2667, 0.1373, 0.0258], ["O", "1a", 0.307, 0.3248, 0.4757], ["O", "1a", 0.3074, 0.6765, 0.7559], ["O", "1a", 0.3489, 0.0596, 0.5947], ["O", "1a", 0.3602, 0.8611, 0.3964], ["O", "1a", 0.4094, 0.5591, 0.322], ["O", "1a", 0.5265, 0.5435, 0.8333], ["O", "1a", 0.5334, 0.0442, 0.1399], ["O", "1a", 0.5379, 0.2405, 0.9391], ["O", "1a", 0.5483, 0.6996, 0.0907], ["O", "1a", 0.6579, 0.388, 0.2594], ["O", "1a", 0.7052, 0.9004, 0.9263], ["O", "1a", 0.7084, 0.4028, 0.7622], ["O", "1a", 0.7781, 0.9305, 0.4569], ["O", "1a", 0.8814, 0.112, 0.7639], ["O", "1a", 0.8929, 0.7614, 0.847], ["O", "1a", 0.8946, 0.2739, 0.5323], ["O", "1a", 0.8975, 0.5929, 0.6201]], "relaxed_in": "r²SCAN+U (U = 1.7 eV on Mn and 3 eV on W)", "starting_structure": "a calculated one from the Materials Project"}, "ground_state": {"method": "r²SCAN+U", "program": "dft", "energy_above_hull_meV_per_atom": 54}, "notes_on_the_results": {"notes": ["The lowest orders lie so close that the rougher and the final runs rank them differently, so the kind of order isn't decided.", "By their coarse meshes of k-points, the list's energies can be several meV off.", "The runs in the list of orders had another structure, spin state or filling of the orbitals than the ground state, so their energies don't measure the coupling of its spins.", "The crystal's relaxation began in space group R3 with 36 atoms in the primitive cell, and didn't keep that symmetry.", "Spins are opposed in all of the Mn1–Mn5 pairs at 2.98 Å and in all of the Mn3–Mn4 pairs at 3.05 Å.", "This is the lowest state found from 54 collinear starts. The list's distances and energies, per Mn, are from rougher runs with fewer k-points, on one structure from earlier in the search, far from the final one. With the two compared states relaxed and with the full k-points, this state lies 1.9 meV per Mn below parallel spins. The order that is lowest in the list ends 1.0 meV per Mn above this one. The list leaves out further states, from +5.3 up.", "Parallel spins gain 67 meV per Mn by a distortion that changes the crystal's symmetry, to which an opposed order led, and the comparison allows for that.", "The electrons with a U may settle in several states, and this is the lowest that a search found in this cell. The orbitals with a U have less symmetry than the starting structure, and the atoms were free to follow."]}}